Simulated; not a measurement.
{"formula": "SrHI3O9", "space_group": "P2_1/c", "property": "relaxed structure and ground state", "method": {"name": "revPBE+D3", "program": "dft", "in_general": "The crystal is relaxed with density functional theory in a plane-wave PAW code, using revPBE+D3, with spin. That is revPBE, a GGA functional, with the D3(BJ) correction for dispersion forces. DFT starts from a learned potential's guess (PET-MAD or PET-OMat) where that lies near the starting structure, and from the starting structure too where the guess goes far. A few collinear magnetic orders are tried wherever a moment survives, and the relaxation keeps the starting symmetry unless such an order lowers it. All this is at 0 K, for perfectly ordered crystals, without zero-point energy, spin–orbit coupling or a Hubbard U."}, "values": {"volume_Å3_per_atom": 15.08, "density_g_per_cm3": 4.82, "formation_energy_eV_per_atom": -0.849, "band_gap_eV": 3.15, "least_direct_gap_eV": 3.15, "magnetic_order": "none"}, "structure": {"cell": {"a": 7.15, "b": 16.025, "c": 7.385, "beta": 93.6}, "sites": [["Sr", "4e", 0.2397, 0.0432, 0.3786], ["H", "4e", 0.0528, 0.6316, 0.8107], ["I", "4e", 0.1503, 0.2299, 0.034], ["I", "4e", 0.269, 0.5262, 0.3808], ["I", "4e", 0.3819, 0.6882, 0.8609], ["O", "4e", 0.1163, 0.5182, 0.173], ["O", "4e", 0.1351, 0.1845, 0.2649], ["O", "4e", 0.1538, 0.1621, 0.6209], ["O", "4e", 0.174, 0.0558, 0.0201], ["O", "4e", 0.1757, 0.6126, 0.7641], ["O", "4e", 0.2234, 0.7403, 0.4658], ["O", "4e", 0.409, 0.2175, 0.0171], ["O", "4e", 0.4472, 0.6169, 0.0462], ["O", "4e", 0.4795, 0.0256, 0.8026]], "relaxed_in": "revPBE+D3", "starting_structure": "a calculated one from the Open Quantum Materials Database", "before_relaxation": {"space_group": "P2_1/c", "cell": {"a": 6.987, "b": 15.782, "c": 7.273, "beta": 93.35}, "sites": [["Sr", "4e", 0.2431, 0.0421, 0.3818], ["H", "4e", 0.044, 0.6308, 0.8079], ["I", "4e", 0.1469, 0.2299, 0.0326], ["I", "4e", 0.2676, 0.5269, 0.3857], ["I", "4e", 0.3812, 0.6879, 0.8569], ["O", "4e", 0.1152, 0.5178, 0.1747], ["O", "4e", 0.1366, 0.1853, 0.27], ["O", "4e", 0.1562, 0.1611, 0.6247], ["O", "4e", 0.1704, 0.0576, 0.0233], ["O", "4e", 0.1725, 0.6124, 0.7589], ["O", "4e", 0.215, 0.7399, 0.4627], ["O", "4e", 0.4126, 0.218, 0.0163], ["O", "4e", 0.4408, 0.6156, 0.046], ["O", "4e", 0.4823, 0.0265, 0.8063]]}}, "notes_on_the_results": {"notes": ["Relaxed SrHI₃O₉: space group P2_1/c, 56 atoms in the primitive cell, 15.08 Å³ per atom, 4.82 g/cm³", "Neighbours: Sr has 9 O (8 at 2.51 to 2.72 and 1 at 3.18 Å) [1 more O at 3.49 Å]. H has 1 O at 1.01 Å, and faces 1 O at 1.66 Å (O–H···O 178°). I1 and I3 have 4 O (3 at 1.82 to 2.00 and 1 at 2.27 to 2.41 Å). I2 has 3 O (2 at 1.83 and 1 at 1.84 Å) [IO₃ trigonal pyramid]. O1 has 1 I at 1.83 Å and 2 Sr at 2.58 and 2.59 Å. O2 has 2 I at 1.86 and 2.41 Å and 1 Sr at 2.51 Å. O3 has 1 H at 1.66 Å on another atom, 1 I at 1.85 Å and 1 Sr at 2.71 Å. O4 and O9 have 1 I at 1.83 to 1.84 Å and 1 Sr at 2.67 to 2.72 Å. O5 has 1 H at 1.01 Å, 1 I at 2.00 Å and 1 Sr at 2.67 Å. O6 has 1 I at 1.82 Å. O7 has 2 I at 1.87 and 2.27 Å (122° apart). O8 has 1 I at 1.82 Å and 2 Sr at 2.56 and 3.18 Å.", "Formation energy: −0.849 eV per atom, from fcc Sr (space group Fm-3m), H₂ molecules, solid I₂ (space group Cmce) and O₂ molecules.", "Magnetism: no moments survive from a start with parallel spins.", "Band gap (revPBE+D3): 3.15 eV, direct, at the zone-boundary point k = (0.5, 0, 0). Here k is in the reciprocal axes of the conventional cell."]}, "run_times": {"this_calculation": ["The learned potential PET-MAD, first guess at the structure, which DFT may not use (56 atoms): 27 s on 4 vCPUs (AMD EPYC).", "revPBE+D3 single point, 2 runs (56 atoms): 31 s (48 k-points) and 42 s (12 k-points, spin-polarised) on 16 vCPUs.", "revPBE+D3 relaxation (56 atoms, 12 k-points, 9 steps): 19 s on 16 vCPUs (AMD EPYC).", "revPBE+D3 single point with band energies, 2 runs (56 atoms, 12 k-points): 24 s (bands at 15 k-points) and 61 s (bands at 47 k-points) on 16 vCPUs.", "s-dftd3, D3 dispersion energies at several volumes (56 atoms): 2 s on 4 vCPUs (AMD EPYC).", "Together these used 49 vCPU-minutes."]}}